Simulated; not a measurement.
{"formula": "NiRh4", "space_group": "Immm", "property": "magnetic ordering temperature, exchange couplings and magnons", "method": {"name": "r²SCAN linear response, with a classical Monte Carlo", "program": "The DFT code and UppASD 6.0.2"}, "notes": ["The spins are turned slightly, with all the electrons free to relax, and the energy is mapped on E = −Σ J e·e over pairs of unit vectors, so a positive J favours parallel spins.", "The Curie–Weiss temperature is much rougher than an ordering temperature, and can have the wrong sign where couplings compete.", "A coupling's neighbours are the number of such pairs that an atom of its first site has, on average.", "An element's sites are numbered as they come in the structure.", "The remaining notes are on the crystal's structure and ground state.", "Another structure of this formula, one from Alexandria in space group I4/m, lies 5 meV per atom below the crystal.", "r²SCAN can give a metal moments that are too large, or that the real one lacks, and can choose the wrong order."], "caution": "Some of these results are doubtful; see the notes after them.", "values": {"curie_temperature_K": 231, "mean_field_temperature_K": 321, "curie_weiss_temperature_K": 313, "model_keeps_the_order": true, "magnon_bandwidth_meV": 368, "mean_spins_with_what_they_induce_μB": {"Ni": 1.02, "Rh2": 0.49}, "chief_couplings": [{"pair": "Rh2–Rh2", "distance_Å": 2.56, "neighbours": 1, "J_meV": 10.9}, {"pair": "Rh2–Rh2", "distance_Å": 2.67, "neighbours": 2, "J_meV": 5.4}, {"pair": "Rh2–Rh2", "distance_Å": 3.7, "neighbours": 2, "J_meV": -0.09}, {"pair": "Rh2–Rh2", "distance_Å": 4.66, "neighbours": 4, "J_meV": 1.0}, {"pair": "Ni–Rh2", "distance_Å": 2.63, "neighbours": 8, "J_meV": 9.4}, {"pair": "Ni–Rh2", "distance_Å": 4.6, "neighbours": 8, "J_meV": 0.9}, {"pair": "Ni–Ni", "distance_Å": 2.67, "neighbours": 2, "J_meV": 9.7}, {"pair": "Ni–Ni", "distance_Å": 3.74, "neighbours": 2, "J_meV": -2.0}, {"pair": "Ni–Ni", "distance_Å": 5.34, "neighbours": 2, "J_meV": 3.1}]}, "structure": {"cell": {"a": 2.67, "b": 3.741, "c": 13.24}, "sites": [["Ni", "2a", 0, 0, 0], ["Rh", "4i", 0, 0, 0.1977], ["Rh", "4i", 0, 0, 0.4032]], "relaxed_in": "r²SCAN", "starting_structure": "a calculated one from the Alexandria database"}, "ground_state": {"method": "r²SCAN", "program": "dft", "energy_above_hull_meV_per_atom": 30, "magnetic_order": "ferromagnetic"}, "notes_on_the_results": {"notes": ["In this calculation it is a metal. The moment on Rh1 (0.14 μB) counts as induced, and not as a spin. Induced moments are by Hirshfeld's partitioning.", "All of one atom's couplings add up to: Ni +113, Rh2 +59.2 meV. The model fades them out between 12 and 24 Å, and each sum is of the faded ones, though the chief couplings are given whole.", "In the model this order is stable against every small turn, so no spiral, canting or other order lies lower.", "Moments this small change their size as they turn, which the model leaves out, so the temperatures may be wrong by a factor of two or more. Couplings that oppose this order cancel 35% of those that favour it. The Monte Carlo's figure is sensitive to errors in that share.", "The magnons are from linear spin-wave theory without anisotropy, and the stiffness D of ħω = Dq² is 543 meV Å², the geometric mean of three principal values that run from 290 to 770. That is an exchange stiffness A of 6.6 pJ/m. But the long waves depend too much on distant couplings for that to be given as a value. The higher magnons would be broadened by the electrons' spin flips. The model holds these small moments at a fixed size, so its magnons may be far off.", "The response is on a k-mesh of 1,600 points, with a smearing of 0.1 eV.", "A metal's distant couplings converge slowly. In our test on 142 metals of up to 16 atoms, by the force theorem, a k-mesh 1.5 times as fine, with the couplings faded out by 36 Å, changed the mean-field temperature by a median 1%. It changed those stiffnesses and magnon speeds that we would give as values by a median 3%, and one in ten by over 14%, and it reversed the order's stability against small turns in 9 of the metals."]}, "run_times": {"this_property": ["r²SCAN single point (5 atoms, 240 k-points, spin-polarised, light settings): 12 s on 4 vCPUs (Intel Xeon).", "r²SCAN single point with exchange couplings (5 atoms, 1,600 k-points, spin-polarised): 17 min on 8 vCPUs (Intel Xeon).", "UppASD, classical Heisenberg Monte Carlo temperature scan with the model's ground state and spin waves (3 spins and 3,939 couplings per cell, supercells of some thousands of spins): 10 min on 4 vCPUs (AMD EPYC).", "Together these used 3.0 vCPU-hours."]}}